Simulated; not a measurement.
{"formula": "LaYGe2", "space_group": "Amm2", "property": "Bader charges", "method": {"name": "r²SCAN, with Bader's analysis of the density", "program": "our DFT code", "known_error": "In our tests on over 100 crystals, our DFT code's and VASP's mean charges of an element differed by 0.01 e in the median, and by about 0.3 e at most, in perchlorates, where our DFT code's match a calculation with all the electrons."}, "notes": ["Sites are numbered by element in the order of the structure's list, and are given only where an element's atoms differ by 0.05 e or more.", "A Bader charge is not an oxidation state: in a salt it's usually smaller, and in an alloy it also counts how the atoms share the space.", "Our own script averages the atoms' charges, and gives any maximum of the density on a bond between two like atoms of a non-metal or metalloid to those atoms.", "Electrons between the atoms, as in an electride, count as an atom's unless the density has a maximum there."], "caution": "The crystal's structure or ground state is in some doubt; see the notes after the results.", "values": {"mean_charges_e": {"La": 1.27, "Y": 1.53, "Ge": -1.4}, "charges_of_unlike_sites_e": {"Ge1": -1.45, "Ge2": -1.35}, "mean_basin_volumes_Å3": {"La": 24.1, "Y": 18.4, "Ge": 28.9}}, "structure": {"cell": {"a": 4.057, "b": 4.448, "c": 11.098}, "sites": [["La", "2a", 0, 0, 0], ["Y", "2b", 0.5, 0, 0.2757], ["Ge", "2a", 0, 0, 0.7243], ["Ge", "2b", 0.5, 0, 0.5636]], "relaxed_in": "r²SCAN", "starting_structure": "a calculated one from the Alexandria database"}, "ground_state": {"method": "r²SCAN", "program": "our DFT code", "energy_above_hull_meV_per_atom": 50, "magnetic_order": "ferromagnetic", "kind_of_order_is_decided_in_this_method": false}, "notes_on_the_results": {"notes": ["The remaining notes are on the crystal's structure and ground state.", "The magnetic order is undecided, since a rougher run with opposed spins, which are slight within the atomic spheres, ended near or below parallel spins and wasn't followed up. DFT often gives a metal weak moments that the real one lacks, so this one's may not be real."]}, "run_times": {"this_property": ["Our DFT code, r²SCAN single point with Bader charges (4 atoms, 2,048 k-points, spin-polarised): 74 s on 16 vCPUs (AMD EPYC)."]}}